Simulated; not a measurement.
{"formula": "CaNiSb", "space_group": "I4_1md", "property": "orbital make-up of the electronic states", "method": {"name": "r²SCAN, with Löwdin's projections of the states", "program": "our DFT code", "known_error": "In our tests on 61 crystals, our DFT code and VASP agreed within 0.05 eV on a centre and 1 point on a share nine times in ten, but another choice of orbitals often changes a share by 10 to 60% of itself, and typically moves a centre by 0.1 eV, or by 0.3 for an early metal's d and 0.7 for a metal's p."}, "notes": ["Our DFT code projects the states on free atoms' orbitals, made orthogonal by Löwdin's method, and our own script averages over energy, so counts and shares are approximate.", "A shell's centre is the mean energy of the middle 80% of its filled states, over all its element's atoms, and its marks are the means around their 10% and 90% points. Its count includes its share of the bonds, so a formally empty shell has one too.", "Energies are from the Fermi level, and states are counted down to −12 eV, or −17 for Sb 5s and Sb 5p. A shell may have gaps between its marks, so its centre is a mean and needn't be a level. Weight in a distant band can pull a mark far out, and the centre too.", "Densities of states are of both spins, and are converged to about 5%, except beside narrow peaks and in dips. Those at the Fermi level are averaged over about 0.1 eV, so beside a steep edge they take in its tail.", "The rest of the states lies in shells that aren't named, such as most elements' outer s, or in no orbital, as between the atoms. Most metals' empty p shells aren't projected on, so their neighbours' counts and shares take in part of that weight.", "The empty d shell of Ca is projected on for the shares, and not for the counts.", "The d shell of Ca is wide enough to take in part of the neighbours' states, so its weight at the Fermi level can be too high.", "These states are calculated without spin–orbit coupling, which would split Sb 5p."], "caution": "The crystal's structure or ground state is in some doubt; see the notes after the results.", "values": {"filled_shells": {"Ni 3d": {"electrons_per_atom": 9.1, "centre_eV": -1.43, "lower_mark_eV": -2.9, "upper_mark_eV": -0.7}, "Sb 5s": {"electrons_per_atom": 1.7, "centre_eV": -9.71, "lower_mark_eV": -10.3, "upper_mark_eV": -6.8}, "Sb 5p": {"electrons_per_atom": 4.3, "centre_eV": -2.93, "lower_mark_eV": -4.6, "upper_mark_eV": -0.6}}, "states_at_the_fermi_level_per_eV_per_atom": 0.47, "mean_states_per_eV_per_atom_in_ranges_from_the_fermi_level": {"−1.5 to 0 eV": 1.67, "−0.3 to 0 eV": 0.6, "0 to 0.3 eV": 0.43, "0 to 1.5 eV": 0.39}, "shares_at_the_fermi_level_percent": {"Ni 3d": 46, "Sb 5p": 32, "Ca 3d": 14, "Sb 5s": 1, "the rest": 7}, "states_at_the_fermi_level_per_eV_per_atom_of_its_element": {"Ca 3d": 0.2, "Ni 3d": 0.64, "Sb 5s": 0.017, "Sb 5p": 0.44}}, "structure": {"cell": {"a": 4.291, "c": 14.765}, "sites": [["Ca", "4a", 0, 0, 0], ["Ni", "4a", 0, 0, 0.4158], ["Sb", "4a", 0, 0, 0.5829]], "relaxed_in": "r²SCAN", "starting_structure": "a calculated one from the Alexandria database"}, "ground_state": {"method": "r²SCAN", "program": "our DFT code", "energy_above_hull_meV_per_atom": 46, "magnetic_order": "none"}, "notes_on_the_results": {"notes": ["Within 1.5 eV of the Fermi level the density of states, per eV and atom and averaged over about 0.1 eV, is highest (4.46) at −1.35 eV. It stays above half of that from −1.63 to −1.23 eV, which reaches beyond those 1.5 eV. Within 1.5 eV of the Fermi level it is lowest (0.33) at +1.10 eV.", "The remaining notes are on the crystal's structure and ground state.", "Another structure of this formula, one built by analogy with a form of CaPdSb, in space group Pnma, lies 31 meV per atom below the crystal."]}, "run_times": {"this_property": ["Our DFT code, r²SCAN single point with density of states, 2 runs (6 atoms, 9×9×9 k-mesh, 16×16×16 k-mesh for the density of states): 24 s each on 16 vCPUs (AMD EPYC).", "Of these, the runs added for the analysis of the shells (methods run: r²SCAN) used 6.4 vCPU-minutes.", "Of these, the runs added for the analysis of the Fermi level (methods run: r²SCAN) used 6.4 vCPU-minutes.", "A calculation may also rest on runs that weren't added for it."]}}